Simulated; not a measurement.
{"formula": "CaZnAl", "space_group": "Imm2", "property": "orbital make-up of the electronic states", "method": {"name": "r²SCAN, with Löwdin's projections of the states", "program": "our DFT code", "known_error": "In our tests on 61 crystals, our DFT code and VASP agreed within 0.05 eV on a centre and 1 point on a share nine times in ten, but another choice of orbitals often changes a share by 10 to 60% of itself, and typically moves a centre by 0.1 eV, or by 0.3 for an early metal's d and 0.7 for a metal's p."}, "notes": ["Our DFT code projects the states on free atoms' orbitals, made orthogonal by Löwdin's method, and our own script averages over energy, so counts and shares are approximate.", "A shell's centre is the mean energy of the middle 80% of its filled states, over all its element's atoms, and its marks are the means around their 10% and 90% points. Its count includes its share of the bonds, so a formally empty shell has one too.", "In our tests against measurement (in arXiv:1505.05245 and arXiv:2007.11150), r²SCAN put the d states of Zn and Cd 1.6 to 3.2 eV too high.", "Energies are from the Fermi level, and states are counted down to −17 eV. A shell may have gaps between its marks, so its centre is a mean and needn't be a level. Weight in a distant band can pull a mark far out, and the centre too.", "Densities of states are of both spins, and are converged to about 5%, except beside narrow peaks and in dips. Those at the Fermi level are averaged over about 0.1 eV, so beside a steep edge they take in its tail.", "The rest of the states lies in shells that aren't named, such as most elements' outer s, or in no orbital, as between the atoms. Most metals' empty p shells aren't projected on, so their neighbours' counts and shares take in part of that weight.", "The empty d shell of Ca is projected on for the shares, and not for the counts.", "The d shell of Ca is wide enough to take in part of the neighbours' states, so its weight at the Fermi level can be too high."], "values": {"filled_shells": {"Zn 3d": {"electrons_per_atom": 10.0, "centre_eV": -7.39, "lower_mark_eV": -7.5, "upper_mark_eV": -7.3}, "Al 3p": {"electrons_per_atom": 3.3, "centre_eV": -2.11, "lower_mark_eV": -5.4, "upper_mark_eV": -0.6}}, "states_at_the_fermi_level_per_eV_per_atom": 0.37, "mean_states_per_eV_per_atom_in_ranges_from_the_fermi_level": {"−1.5 to 0 eV": 0.49, "−0.3 to 0 eV": 0.37, "0 to 0.3 eV": 0.42, "0 to 1.5 eV": 0.43}, "shares_at_the_fermi_level_percent": {"Ca 3d": 38, "Al 3p": 30, "Zn 3d": 1, "the rest": 31}, "states_at_the_fermi_level_per_eV_per_atom_of_its_element": {"Ca 3d": 0.42, "Zn 3d": 0.007, "Al 3p": 0.33}}, "structure": {"cell": {"a": 4.536, "b": 7.285, "c": 7.837}, "sites": [["Ca", "2a", 0, 0, 0], ["Ca", "2b", 0, 0.5, 0.0792], ["Zn", "4d", 0, 0.2061, 0.3761], ["Al", "4d", 0, 0.3064, 0.7067]], "relaxed_in": "r²SCAN", "starting_structure": "a guess, made by putting other elements into another crystal's structure, and relaxing or resizing it with learned potentials"}, "ground_state": {"method": "r²SCAN", "program": "our DFT code", "energy_above_hull_meV_per_atom": 0, "magnetic_order": "none"}, "notes_on_the_results": {"notes": ["Within 1.5 eV of the Fermi level the density of states, per eV and atom and averaged over about 0.1 eV, is highest (0.66) at −1.05 eV. It stays above half of that from −2.28 to +0.53 eV, which reaches beyond those 1.5 eV. Within 1.5 eV of the Fermi level it is lowest (0.29) at +0.65 eV."]}, "run_times": {"this_property": ["Our DFT code, r²SCAN single point with density of states, 2 runs (6 atoms, 9×9×9 k-mesh, 17×17×17 k-mesh for the density of states): 41 to 42 s each on 16 vCPUs (AMD EPYC).", "Of these, the runs added for the analysis of the shells (methods run: r²SCAN) used 11 vCPU-minutes.", "Of these, the runs added for the analysis of the Fermi level (methods run: r²SCAN) used 11 vCPU-minutes.", "A calculation may also rest on runs that weren't added for it."]}}